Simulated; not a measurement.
{"formula": "Li2MnSiO4", "space_group": "Pc", "property": "Bader charges", "method": {"name": "r²SCAN+U (U = 1.7 eV on Mn), with Bader's analysis of the density", "program": "our DFT code", "known_error": "In our tests on over 100 crystals, our DFT code's and VASP's mean charges of an element differed by 0.01 e in the median, and by about 0.3 e at most, in perchlorates, where our DFT code's match a calculation with all the electrons."}, "notes": ["A Bader charge is not an oxidation state: in a salt it's usually smaller, and in an alloy it also counts how the atoms share the space.", "Our own script averages the atoms' charges, and gives any maximum of the density on a bond between two like atoms of a non-metal or metalloid to those atoms.", "The remaining notes are on the crystal's structure and ground state.", "In our tests on oxides of divalent Mn or Ni, the gap in r²SCAN with a U was mostly too narrow, by up to 1.8 eV.", "r²SCAN+U can choose the wrong magnetic order, or give one to a crystal that really has none."], "structure": {"cell": {"a": 4.995, "b": 5.44, "c": 8.005, "beta": 128.49}, "sites": [["Li", "2a", 0, 0.1521, 0], ["Li", "2a", 0.2518, 0.317, 0.7523], ["Mn", "2a", 0.7469, 0.3353, 0.2455], ["Si", "2a", 0.4947, 0.1694, 0.5008], ["O", "2a", 0.1732, 0.1722, 0.5067], ["O", "2a", 0.3752, 0.3209, 0.286], ["O", "2a", 0.5986, 0.1134, 0.9939], ["O", "2a", 0.8241, 0.3042, 0.717]], "relaxed_in": "r²SCAN+U (U = 1.7 eV on Mn)", "starting_structure": "a calculated one from the Materials Cloud three-dimensional crystals database, as copied in the data set Massive Atomic Diversity"}, "values": {"mean_charges_e": {"Li": 0.9, "Mn": 1.48, "Si": 3.3, "O": -1.64}, "mean_basin_volumes_Å3": {"Li": 3.1, "Mn": 11.8, "Si": 2.8, "O": 16.1}}, "ground_state": {"method": "r²SCAN+U", "program": "our DFT code", "energy_above_hull_meV_per_atom": 7, "magnetic_order": "antiferromagnetic"}, "notes_on_the_results": {"notes": ["The remaining notes are on the crystal's structure and ground state.", "The crystal lies 7 meV per atom above another structure of this formula, a measured one (COD 2236685) in space group Pmn2_1."]}, "run_times": {"this_property": ["Our DFT code, r²SCAN+U single point with Bader charges (32 atoms, 5×5×5 k-mesh, spin-polarised): 45 s on 16 vCPUs (AMD EPYC)."]}}